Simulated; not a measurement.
{"formula": "Rb2HgHCl5", "space_group": "Cmc2_1", "property": "electric field gradients and quadrupole couplings", "method": {"name": "r²SCAN+rVV10", "program": "dft", "known_error": "These runs use's own PAW data, which differ from the ground state's."}, "notes": ["The gradients are for atoms at rest. Vzz is the tensor's principal value of largest size. A coupling is the size of eQVzz/h, for the isotope's tabulated quadrupole moment Q (Stone, IAEA, INDC(NDS)-0833, 2021). A site's number counts its element's sites in the structure's order.", "Spin–orbit coupling is left out, which can move the gradients at and beside Hg. In our tests it moved some heavy elements' by next to nothing, and Bi's in Bi₂Se₃ by over half.", "We haven't compared a gradient at Hg with measurement, so the known error doesn't cover it.", "Our tests had no ²H.", "The remaining notes are on the crystal's structure and ground state.", "The gap of a halide in r²SCAN+rVV10 is typically 25 to 35% too narrow, by our tests."], "structure": {"cell": {"a": 4.447, "b": 16.781, "c": 13.131}, "sites": [["Rb", "4a", 0, 0.1295, 0], ["Rb", "4a", 0, 0.1315, 0.3423], ["Hg", "4a", 0, 0.1667, 0.6542], ["H", "4a", 0, 0.4271, 0.3524], ["Cl", "4a", 0, 0.0246, 0.6672], ["Cl", "4a", 0, 0.3123, 0.6693], ["Cl", "4a", 0, 0.32, 0.0173], ["Cl", "4a", 0, 0.3244, 0.3145], ["Cl", "4a", 0, 0.4975, 0.4088]], "relaxed_in": "r²SCAN+rVV10", "starting_structure": "a calculated one from the Alexandria database"}, "values": {"sites": {"Rb1": {"Vzz_1e21_V_per_m2": -2.66, "asymmetry": 0.07, "isotope": "87Rb", "quadrupole_coupling_size_MHz": 8.57, "highest_NQR_line_MHz": 4.29}, "Rb2": {"Vzz_1e21_V_per_m2": 1.14, "asymmetry": 0.57, "isotope": "87Rb", "quadrupole_coupling_size_MHz": 3.68, "highest_NQR_line_MHz": 1.93}, "Hg": {"Vzz_1e21_V_per_m2": -37.1, "asymmetry": 0.27, "Vzz_axis": "along b (towards a neighbouring Cl)", "isotope": "201Hg", "quadrupole_coupling_size_MHz": 347, "highest_NQR_line_MHz": 176}, "H": {"Vzz_1e21_V_per_m2": 0.97, "asymmetry": 0.04, "isotope": "2H", "quadrupole_coupling_size_MHz": 0.067, "highest_NQR_line_MHz": 0.051}, "Cl1": {"Vzz_1e21_V_per_m2": 21.4, "asymmetry": 0.13, "isotope": "35Cl", "quadrupole_coupling_size_MHz": 42.2, "highest_NQR_line_MHz": 21.2}, "Cl2": {"Vzz_1e21_V_per_m2": 16.0, "asymmetry": 0.04, "isotope": "35Cl", "quadrupole_coupling_size_MHz": 31.6, "highest_NQR_line_MHz": 15.8}, "Cl3": {"Vzz_1e21_V_per_m2": -6.55, "asymmetry": 0.75, "isotope": "35Cl", "quadrupole_coupling_size_MHz": 12.9, "highest_NQR_line_MHz": 7.05}, "Cl4": {"Vzz_1e21_V_per_m2": 4.26, "asymmetry": 0.39, "isotope": "35Cl", "quadrupole_coupling_size_MHz": 8.41, "highest_NQR_line_MHz": 4.31}, "Cl5": {"Vzz_1e21_V_per_m2": 19.7, "asymmetry": 0.05, "isotope": "35Cl", "quadrupole_coupling_size_MHz": 39.0, "highest_NQR_line_MHz": 19.5}}}, "ground_state": {"method": "r²SCAN+rVV10", "program": "dft", "energy_above_hull_meV_per_atom": 29, "magnetic_order": "none"}, "run_times": {"this_property": ["r²SCAN+rVV10 single point with electric field gradients (18 atoms, 96 k-points): 25 s on 4 vCPUs (Intel Xeon)."]}}